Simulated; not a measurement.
{"formula": "Rb5KAu6", "space_group": "Immm", "property": "orbital make-up of the electronic states", "method": {"name": "r²SCAN, with Löwdin's projections of the states", "program": "our DFT code", "known_error": "In our tests on 61 crystals, our DFT code and VASP agreed within 0.05 eV on a centre and 1 point on a share nine times in ten, but another choice of orbitals often changes a share by 10 to 60% of itself, and typically moves a centre by 0.1 eV, or by 0.3 for an early metal's d and 0.7 for a metal's p."}, "notes": ["Our DFT code projects the states on free atoms' orbitals, made orthogonal by Löwdin's method, and our own script averages over energy, so counts and shares are approximate.", "A shell's centre is the mean energy of the middle 80% of its filled states, over all its element's atoms, and its marks are the means around their 10% and 90% points. Its count includes its share of the bonds, so a formally empty shell has one too.", "Energies are from the valence-band top, and states are counted down to −12 eV, or −17 for Rb 4p and K 3p. A shell may have gaps between its marks, so its centre is a mean and needn't be a level. Weight in a distant band can pull a mark far out, and the centre too.", "The shares of the highest filled and the lowest empty state are means over any states that are degenerate with them. Those within 0.3 eV can differ, since a flatter band nearby can outweigh that state.", "These states are calculated without spin–orbit coupling, which would split Au 5d and Rb 4p.", "The remaining notes are on the crystal's structure and ground state.", "In an intermetallic compound, boride, carbide or silicide of a transition metal, the gap in r²SCAN can be too wide as well as too narrow."], "caution": "Some of these results are doubtful; see the notes after them.", "values": {"filled_shells": {"Rb 4p": {"electrons_per_atom": 6.0, "centre_eV": -11.74, "lower_mark_eV": -11.9, "upper_mark_eV": -11.6}, "K 3p": {"electrons_per_atom": 6.0, "centre_eV": -14.45, "lower_mark_eV": -14.5, "upper_mark_eV": -14.4}, "Au 5d": {"electrons_per_atom": 9.9, "centre_eV": -2.92, "lower_mark_eV": -3.2, "upper_mark_eV": -2.6}}, "shares_within_0.3_eV_of_the_valence_band_top_percent": {"the rest": 100}, "shares_within_0.3_eV_of_the_conduction_band_bottom_percent": {"Au 5d": 1, "the rest": 99}, "shares_of_the_highest_filled_state_percent": {"the rest": 100}, "shares_of_the_lowest_empty_state_percent": {"the rest": 100}}, "structure": {"cell": {"a": 5.764, "b": 8.112, "c": 17.271}, "sites": [["Rb", "2a", 0, 0, 0], ["Rb", "4i", 0, 0, 0.3296], ["Rb", "4j", 0.5, 0, 0.1642], ["K", "2d", 0.5, 0, 0.5], ["Au", "4h", 0, 0.2342, 0.5], ["Au", "8l", 0, 0.2575, 0.1633]], "relaxed_in": "r²SCAN", "starting_structure": "a calculated one from the Alexandria database"}, "ground_state": {"method": "r²SCAN", "program": "our DFT code", "energy_above_hull_meV_per_atom": 27, "magnetic_order": "none"}, "notes_on_the_results": {"notes": ["The highest energy at which Rb 4p holds most of the states is −11.47 eV, and the next band begins 7.40 eV above that. The highest energy at which K 3p holds most of the states is −14.42 eV, and the next band begins 2.40 eV above that.", "The rest of the states lies in shells that aren't named, such as most elements' outer s, or in no orbital, as between the atoms. At the valence-band top and conduction-band bottom it is so large that the named shells are a poor description. Most metals' empty p shells aren't projected on, so their neighbours' counts and shares take in part of that weight."]}, "run_times": {"this_property": ["Our DFT code, r²SCAN single point with density of states (12 atoms, 6×6×6 k-mesh, 10×10×10 k-mesh for the density of states): 81 s on 16 vCPUs (Intel Xeon)."]}}